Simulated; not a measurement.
{"formula": "Cs3KAg2F9", "space_group": "P-3m1", "property": "magnetic ground state among collinear orders", "method": {"name": "r²SCAN", "program": "dft", "known_error": "On insulators without a U in our tests, it told rightly whether a magnet has a net moment or is an antiferromagnet in 124 of 135, missed measured ordered moments by 0.4 μB on average, and gave an order to 9 of 22 that really have none. Its competing phases and elements may have used any of our builds. Put on one zero, their energies agreed within 0.13 meV per atom in nine of ten, but about one magnetic run in fifty ended in another state."}, "notes": ["The moments are spins alone, and a site's is that within a sphere whose radius is about 0.4 of its atom's shortest bond.", "A label such as F1 counts that element's sites, in the structure's order."], "caution": "Some of these results are doubtful; see the notes after them.", "structure": {"cell": {"a": 6.387, "c": 7.901}, "sites": [["Cs", "1a", 0, 0, 0], ["Cs", "2d", "1/3", "2/3", 0.3434], ["K", "1b", 0, 0, 0.5], ["Ag", "2d", "1/3", "2/3", 0.852], ["F", "3e", 0.5, 0, 0], ["F", "6i", 0.1793, 0.8207, 0.6954]], "relaxed_in": "r²SCAN", "starting_structure": "a calculated one from the Alexandria database"}, "values": {"magnetic_order": "antiferromagnetic", "kind_of_order_is_decided_in_this_method": true, "net_moment_μB_per_formula_unit": 0.0, "site_moments_μB": {"Ag": [0.62, -0.62], "F1": [0.15, -0.15, 0.0], "F2": [0.15, -0.15, 0.07, -0.07]}, "list_of_orders": [{"order": "the ground state's order (spins opposed in 2/3 of the Ag–Ag pairs at 4.34 Å and 1/3 at 6.69 Å)", "energy_meV_per_magnetic_atom": -57}, {"order": "spins opposed in 2/3 of the Ag–Ag pairs at 4.34 Å and 2/3 at 6.69 Å", "energy_meV_per_magnetic_atom": -56}, {"order": "spins opposed in all of the Ag–Ag pairs at 4.34 Å and all at 6.69 Å (0.4 μB on Ag)", "energy_meV_per_magnetic_atom": -15.0}, {"order": "spins opposed in all of the Ag–Ag pairs at 4.34 Å and none at 6.69 Å (0.4 μB on Ag)", "energy_meV_per_magnetic_atom": -15.0}, {"order": "no moments", "energy_meV_per_magnetic_atom": 0}]}, "ground_state": {"method": "r²SCAN", "program": "dft", "energy_above_hull_meV_per_atom": 21}, "notes_on_the_results": {"notes": ["By their coarse meshes of k-points, the list's energies can be several meV off.", "Spins are opposed in 2/3 of the Ag–Ag pairs at 4.37 Å. The spins form (101) layers 1.7 to 2.9 Å apart, two up and two down. The pairs that F bridges at over 140° are Ag–F–Ag at 4.37 Å (180°), 2/3 opposed.", "This is the lowest state found from 11 collinear starts. The list's distances and energies, per Ag, are from rougher runs with fewer k-points, on the structure relaxed from parallel spins. With the two compared states relaxed and with the full k-points, this state lies 92 meV per Ag below the state without moments. The list leaves out further states, from −3.6 up. In the list, the states at −15.0 and 0 are metals.", "In its magnetic order, a distortion strains the crystal by up to 1.9% and shifts atoms by up to 0.05 Å, which is averaged out in the structure that is given. Before that averaging, Ag has 6 F at 2.07 to 2.24 Å.", "Without a U, the gap in r²SCAN of a compound with moments on an open d shell can be several times too narrow."]}}